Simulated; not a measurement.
{"formula": "C10H10N4O2S2", "space_group": "P-1", "property": "band gap", "method": {"name": "HSE06, without phonons or spin–orbit coupling, but for the values that name the coupling", "program": "dft", "known_error": ""}, "notes": ["Coordinates of k are in the reciprocal axes of the conventional cell."], "values": {"band_gap_eV": 3.96, "gap_type": "indirect", "valence_top_at": "zone-boundary point k = (0, 0, 0.5)", "conduction_bottom_at": "zone-boundary point k = (0, 0.5, 0.5)", "least_direct_gap_eV": 4.03, "least_direct_gap_at": "zone-boundary point k = (0, 0, 0.5)", "band_gap_with_spin_orbit_eV": 3.96}, "structure": {"cell": {"a": 6.908, "b": 8.23, "c": 10.885, "alpha": 74.77, "beta": 80.57, "gamma": 86.23}, "sites": [["C", "2i", 0.1366, 0.1625, 0.3547], ["C", "2i", 0.1568, 0.0129, 0.1762], ["C", "2i", 0.1731, 0.8389, 0.2043], ["C", "2i", 0.2105, 0.1163, 0.0516], ["C", "2i", 0.2447, 0.7622, 0.1061], ["C", "2i", 0.2479, 0.4155, 0.8597], ["C", "2i", 0.2777, 0.0364, 0.9537], ["C", "2i", 0.2936, 0.8618, 0.9812], ["C", "2i", 0.2927, 0.431, 0.4809], ["C", "2i", 0.363, 0.2496, 0.5028], ["H", "2i", 0.1295, 0.7655, 0.3022], ["H", "2i", 0.1098, 0.5728, 0.5579], ["H", "2i", 0.1461, 0.3697, 0.8106], ["H", "2i", 0.2599, 0.6262, 0.1271], ["H", "2i", 0.2292, 0.5517, 0.8427], ["H", "2i", 0.2718, 0.1668, 0.5828], ["H", "2i", 0.3193, 0.1099, 0.8556], ["H", "2i", 0.3468, 0.8035, 0.9033], ["H", "2i", 0.399, 0.3852, 0.8241], ["H", "2i", 0.5138, 0.242, 0.5226], ["O", "2i", 0.1553, 0.4533, 0.5761], ["O", "2i", 0.3559, 0.543, 0.3889], ["N", "2i", 0.0148, 0.7809, 0.5739], ["N", "2i", 0.064, 0.0885, 0.2755], ["N", "2i", 0.1351, 0.9005, 0.7003], ["N", "2i", 0.1782, 0.8238, 0.611], ["S", "2i", 0.1876, 0.3345, 0.0309], ["S", "2i", 0.3834, 0.1721, 0.3604]], "relaxed_in": "r²SCAN+rVV10", "starting_structure": "a measured one from the Crystallography Open Database"}, "ground_state": {"method": "r²SCAN+rVV10", "program": "dft", "energy_above_hull_meV_per_atom": 277, "band_gap_eV": 3.06, "magnetic_order": "none"}, "notes_on_the_results": {"notes": ["Spin–orbit coupling doesn't change the gap in r²SCAN on this structure, and so is taken not to change HSE06's.", "The remaining notes are on the crystal's structure and ground state.", "Its volume ends 6% smaller than in the measured structure from which it began. The calculation leaves out thermal and zero-point expansion."]}, "run_times": {"this_property": ["HSE06 single point with band energies (56 atoms, 12 k-points, bands at 6 k-points): 38 s on 16 vCPUs (Intel Xeon).", "r²SCAN single point, 2 runs (56 atoms): 9 s (18 k-points) and 51 s (72 k-points) on 16 vCPUs (Intel Xeon).", "r²SCAN single point with band energies, 3 runs (56 atoms, 18 k-points): from 10 s (bands at 15 k-points) to 28 s (bands at 45 k-points) on 16 vCPUs, summing to 64 s.", "r²SCAN+SOC single point with band energies (56 atoms, 18 k-points, with a search for the band edges over many further k-points): 50 s on 16 vCPUs (Intel Xeon).", "Together these used 57 vCPU-minutes.", "Of these, the runs added for a study of the band edges with spin–orbit coupling (methods run: r²SCAN, r²SCAN+SOC) used 46 vCPU-minutes.", "A calculation may also rest on runs that weren't added for it."]}}